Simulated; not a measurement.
{"property": "migration barrier of a dopant or an impurity", "host": "BeO", "host_structure": "wurtzite", "guest": "P", "defect": "interstitial P", "charge": -1, "unpaired_electrons": 0, "choice_of_charge": "A rough first look in r²SCAN tried the charges +5, +3, +1 and −1. This one was taken as the lowest of those over part of the gap. It needn't be the stable one at a given Fermi level.", "definition": "The highest point of the lowest path that was found on which the guest can travel without end in at least one direction, counted from the defect's lowest form (a form is a relaxed local minimum), at a fixed charge and spin. As for diffusion in equilibrium, the path needn't pass through that form, though a guest that starts there has to get out of it first. The guest may take a host atom's site while that atom stays beside it (within 3.3 Å for the lowest form, unless the path has a lower one, and about 4.6 Å on the way, or 0.3 Å more in the larger cell). It leaves out the energy to form the defect, and any trapping at others.", "method": "Plane-wave PAW DFT in our DFT code, on the host's r²SCAN lattice, with the supercell fixed and all atoms free. Forms were relaxed from many starts and joined by climbing-image elastic bands, in r²SCAN at 420 eV, in 144 sites with one mean-value k-point. The search then went on from its low forms and hops in 432 sites with the Γ point. In all it took 149 relaxations and 94 bands in r²SCAN. r²SCAN's barrier is from single points on the deciding structures, at 520 eV with one mean-value k-point. HSE06's adds to each of those the change from r²SCAN to HSE06 in the 144-site cell, where both relaxed the forms and the bands. HSE06 had no search of its own. The barrier has no spin polarisation. Single points at 420 eV, with the searches' k-points, then tested the lowest form and the highest saddle against r²SCAN's triplet and, if that lay under 2.5 eV above, against a start with opposite spins. Warnings about magnetism can come from those. A charged cell has a uniform background, and no correction, which would nearly cancel in a barrier. There is no zero-point, thermal, spin–orbit or added dispersion term.", "known_errors": "Against measured barriers of interstitials, r²SCAN missed 13 in covalent semiconductors, mostly silicon, by 0.11 eV on average (at worst 0.75 too low); 5 of H, Li and He in TiO₂, SnO₂ and In₂O₃ by 0.42 eV on average (at worst 1.15 too low); and 10 loosely measured ones, most in nitrides, by 0.43 eV on average (at worst 1.15 too low). HSE06 did about as well. None was of a halogen or in HfO₂, ZrO₂ or Al₂O₃, and a measured barrier can include trapping or be along a harder direction. The search can miss a lower form or path. A second one, with other random starts and twice the effort, moved 3 of 97 barriers by over 0.1 eV. VASP, on the same structures, came within 0.02 eV of 18 r²SCAN barriers of closed-shell defects in hosts with a gap, on average, and 0.11 at worst.", "migration_barrier_eV": {"r2SCAN": 1.04, "HSE06": 1.05}, "r2SCAN_barrier_is_for_travel": "in all three dimensions", "directions": {"about": "These are r²SCAN's as relaxed, and those by extent count from form A. Directions and planes are in the conventional cell, and stand for their equivalents, which together may span more dimensions than one path does. All but the lowest had a lighter search, and so are upper bounds.", "r2SCAN_barriers_by_extent_of_travel_eV": {"in all three dimensions": 1.04}}, "path": {"about": "Structures and energies here are r²SCAN's as relaxed, before the final single points, and energies count from form A. A letter stands for all of a form's copies by symmetry, and a hop may be taken either way. Up to five of the lowest forms are listed, with those on the path. Other atoms than those named may lie well off their sites.", "forms": {"A": {"r2SCAN_energy_eV": 0.0, "is": "P on a site of O, with a displaced O atom 1.6 Å from it. Nearest to the guest are 1 O at 1.62 Å and 3 Be at 1.93 to 1.94 Å."}, "B": {"r2SCAN_energy_eV": 0.1, "is": "P 0.4 Å from a site of O, with a displaced O atom 1.7 Å from it. Nearest to the guest are 1 O at 1.66 Å and 2 Be at 1.89 Å."}, "C": {"r2SCAN_energy_eV": 0.14, "is": "P on a site of O, with a displaced O atom 1.6 Å from it. Nearest to the guest are 1 O at 1.61 Å and 3 Be at 1.92 to 1.94 Å."}, "D": {"r2SCAN_energy_eV": 0.19, "is": "P on a site of O, with a displaced O atom 1.6 Å from it. Nearest to the guest are 1 O at 1.63 Å and 3 Be at 1.92 to 1.96 Å."}, "E": {"r2SCAN_energy_eV": 0.61, "is": "P 0.8 Å from a site of O, with a displaced O atom 1.6 Å from it. Nearest to the guest are 1 O at 1.59 Å and 2 Be at 1.88 to 1.89 Å."}}, "hops": [{"hop": 1, "between": ["B", "A"], "largest_moves": "P by 2.2 Å, O by 1.4 Å and O by 1.3 Å", "r2SCAN_energies_along_it_eV": [0.1, 0.29, 0.46, 0.77, 1.04, 0.91, 0.35, 0.0], "is_the_highest": true}, {"hop": 2, "between": ["B", "C"], "largest_moves": "O by 0.9 Å", "r2SCAN_energies_along_it_eV": [0.1, 0.14, 0.2, 0.17, 0.14]}, {"hop": 3, "between": ["A", "A"], "largest_moves": "O by 1.9 Å", "r2SCAN_energies_along_it_eV": [0.0, 0.29, 0.46, 0.36, 0.18, 0.0]}], "a_sequence_of_hops_that_repeats": [1, 2, 2, 1, 3], "at_the_highest_saddle": "Nearest to the guest are 1 O at 1.72 Å, 4 Be at 1.86 to 2.09 Å and 1 O at 2.09 Å."}, "r2SCAN_as_relaxed_by_sites_in_the_supercell_eV": {"144": 1.01, "432": 1.04, "144, for the larger cell's form and saddle": 1.01}, "structures": {"about": "The cells are the host's r²SCAN ones. The atoms are those within 4.5 Å of the guest, in Å from it, as r²SCAN relaxed them. The saddle needn't lie beside the lowest form.", "space_group": "P6_3mc (186)", "conventional_cell_ang": [[2.69, 0.0, 0.0], [-1.345, 2.33, 0.0], [0.0, 0.0, 4.37]], "supercell_ang": [[0.0, 13.979, 0.0], [-12.106, 6.99, 0.0], [0.0, 0.0, 17.479]], "lowest_form": ["P 0.00 0.00 0.00", "O 0.87 0.50 -1.28", "Be -0.10 1.84 0.57", "Be 1.55 -1.01 0.57", "Be -1.66 -0.96 0.28", "Be -0.01 -0.01 -2.42", "Be -0.02 -0.01 2.50", "O -1.43 -0.83 1.98", "O -0.08 1.66 2.18", "O 1.39 -0.90 2.18", "O 1.29 2.44 -0.08", "O 2.75 -0.10 -0.08", "O 1.35 -2.47 -0.21", "O -1.46 2.41 -0.21", "O -1.49 -2.47 -0.23", "O -2.89 -0.05 -0.23", "O -1.44 -0.83 -2.47", "Be 1.16 2.11 -1.78", "Be 2.41 -0.04 -1.78", "Be 2.59 1.50 0.39", "Be -0.06 -3.14 0.32", "Be -2.75 1.52 0.32", "O -0.25 1.68 -2.67", "O 1.33 -1.06 -2.67", "Be 1.29 -2.44 -1.91", "Be -1.47 2.34 -1.91", "Be -1.42 -2.39 -1.88", "Be -2.78 -0.04 -1.88", "O 2.62 1.51 2.05", "O -0.06 -3.15 1.99", "O -2.76 1.52 1.99", "Be 1.30 2.35 2.59", "Be 2.68 -0.05 2.59", "Be -1.41 -2.37 2.51", "Be -2.76 -0.03 2.51", "Be 1.30 -2.43 2.59", "Be -1.45 2.34 2.59", "O 2.62 1.51 -2.43", "O -0.09 -3.19 -2.41", "O -2.81 1.52 -2.41", "Be 4.05 -0.85 0.36", "Be 1.29 3.93 0.36", "O -0.07 -0.04 4.18", "Be 2.66 -3.22 0.33", "Be -1.45 3.92 0.33", "Be -2.81 -3.20 0.32", "Be -4.18 -0.83 0.32", "Be -1.46 -0.84 -4.11", "Be -0.13 1.60 -4.20", "Be 1.32 -0.91 -4.20"], "highest_saddle": ["P 0.00 0.00 0.00", "O 0.29 -1.12 -1.27", "Be 0.04 1.58 -0.97", "Be -1.50 -1.31 0.03", "Be 1.49 -1.36 -0.20", "Be 0.06 -0.61 2.00", "O 0.01 1.09 1.79", "O -1.47 -1.43 1.68", "O 1.52 -1.44 1.64", "O -1.44 2.09 -0.90", "Be 0.11 -0.60 -2.64", "O 1.53 2.08 -0.91", "Be -2.58 1.04 -0.20", "Be 2.65 1.03 -0.20", "O -2.74 -0.52 -0.74", "O 2.80 -0.52 -0.78", "Be 1.37 1.81 2.03", "Be -1.32 1.83 2.05", "O 0.06 1.12 -2.85", "O -2.65 1.04 1.47", "O -1.35 -2.85 -0.65", "O 2.71 1.03 1.46", "O 1.49 -2.97 -0.67", "Be -2.69 -0.52 2.08", "Be 2.75 -0.54 2.03", "Be -1.42 1.94 -2.50", "Be 1.52 1.93 -2.51", "O -1.36 -1.26 -3.01", "Be 0.06 -3.60 -0.15", "Be -2.65 -0.50 -2.38", "O 1.53 -1.30 -3.12", "Be 2.77 -0.51 -2.43", "O 0.04 -0.56 3.71", "Be -1.35 3.50 -0.20", "Be 1.43 3.49 -0.20", "Be -1.28 -2.77 -2.32", "Be -1.34 -2.92 2.09", "Be 1.43 -2.92 2.07", "Be 1.41 -2.80 -2.34", "O -1.32 3.40 1.45", "O 1.39 3.39 1.45", "O 0.04 -3.64 1.51", "O -2.68 1.06 -2.95", "O 2.78 1.06 -2.97", "Be -4.04 -1.28 -0.18", "Be 0.04 1.03 4.15", "O 0.05 4.22 -0.75", "Be 4.11 -1.28 -0.19", "O -1.35 1.85 3.72", "O 1.42 1.84 3.70", "O -3.99 1.84 -0.72", "O -4.04 -1.29 1.48"]}, "warnings_in_any_run_including_those_set_aside": {"cutoff_below_recommended": "The cutoff of 420 eV is below the recommended 500 eV.", "neb_end_point": "The first end point is at least 0.405 eV higher than another geometry on the same side of the energy maximum, so the barrier from this end point is underestimated.", "barrier_in_doubt": "The path is highest at an end point, so it has no barrier, to the accuracy of force_tolerance."}, "run_times": ["a first look at one charge, with several r²SCAN relaxations side by side, in our DFT code (145 atoms): 405 s on 16 vCPUs (AMD EPYC).", "a stretch of the search, which is many r²SCAN relaxations and elastic bands, in our DFT code, 3 runs (145 to 433 atoms): 4,549 to 6,317 s each on 16 vCPUs (AMD EPYC).", "r²SCAN single point, in our DFT code, 2 runs (145 atoms): 17 to 54 s each on 16 vCPUs (AMD EPYC).", "r²SCAN single point, at the higher cutoff and on the finer mesh, in our DFT code, 4 runs (433 atoms): 70 to 83 s each on 16 vCPUs (AMD EPYC).", "relaxations in r²SCAN and then in HSE06, in our DFT code, 3 runs (145 atoms): 87 to 101 s each on 16 vCPUs (AMD EPYC).", "elastic bands in r²SCAN and then in HSE06, with their ends' relaxations, in our DFT code (145 atoms): 477 s on 16 vCPUs (AMD EPYC).", "HSE06 single point, in our DFT code (145 atoms): 69 s on 16 vCPUs (AMD EPYC).", "r²SCAN single points that test a closed shell against spin-polarised states, in our DFT code, 3 runs (145 to 433 atoms): 61 to 325 s each on 16 vCPUs (AMD EPYC)."]}